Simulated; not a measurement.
{"formula": "Na3Sr3GaP4", "space_group": "P6_3mc", "property": "surface energy and band edges", "of": {"face": "(0 0 0 1)", "terminations": ["half a plane of Sr, with 3 Na at 1.24 Å beneath it as cut", "half a plane of Sr, with Ga at 0.92 Å beneath it as cut"]}, "method": {"name": "r²SCAN+rVV10 on a slab", "program": "dft"}, "notes": ["The cut leaves half of one plane on each side, and a face that ends in a whole plane can have very different values.", "The cut breaks 11.9 Sr–P (3.11 to 3.44 Å), 4.0 Na–P (3.00 Å) and 1.3 Ga–P (2.49 Å) bonds per nm², for the two new faces together.", "The slab's two sides differ, so its energy and stress are their means, and any pair of numbers is in the order of the terminations.", "The slab is bare and stoichiometric. A learned potential (PET-OMat) chose its cut and starting positions, from which r²SCAN+rVV10 relaxed it, with its middle held."], "caution": "Some of these results are doubtful; see the notes after them.", "values": {"mean_surface_energy_J_per_m2": null, "ionisation_energy_eV": null, "electron_affinity_eV": null}, "structure": {"cell": {"a": 9.335, "c": 7.356}, "sites": [["Na", "6c", 0.1342, 0.8658, 0], ["Sr", "6c", 0.4775, 0.5225, 0.3311], ["Ga", "2b", "1/3", "2/3", 0.7061], ["P", "2b", "1/3", "2/3", 0.0445], ["P", "6c", 0.1904, 0.8096, 0.6117]], "relaxed_in": "r²SCAN+rVV10", "starting_structure": "a measured one from the Crystallography Open Database", "slab": {"atoms": 132, "thickness_A": 22.1, "surface_cell": {"a": 9.33, "b": 16.17, "gamma": 90.0}}}, "ground_state": {"method": "r²SCAN+rVV10", "program": "dft", "energy_above_hull_meV_per_atom": 0, "magnetic_order": "none"}, "notes_on_the_results": {"notes": ["More than 3.5 Å below the face, neighbouring atoms move 0.5 Å against each other as the slab relaxes, so it may no longer be a piece of this crystal. So its figures are unreliable, and none is given as a value.", "The remaining notes are on the crystal's structure and ground state.", "At its size, the gap in r²SCAN+rVV10 is typically 20 to 40% too narrow, by our tests, and can be under half the real one."], "on_the_method": {"known_error": "None applies, since it gives no value."}}, "run_times": {"this_property": ["The learned potential PET-OMat, first guess at the structure, which DFT may not use (22 atoms): 10 s on 4 vCPUs (AMD EPYC).", "The learned potential PET-OMat, screening and relaxations of candidate slabs, 3 runs (at most 128 atoms): from 1.8 min (1 face) to 4.6 min (12 faces) on 16 vCPUs, summing to 9.4 min.", "r²SCAN+rVV10 relaxation in a fixed cell (44 atoms, 6 k-points, cell with vacuum, 4 steps): 46 s on 4 vCPUs (AMD EPYC 9R45).", "r²SCAN+rVV10 single point, 2 runs: 14 s (22 atoms, 3×3×3 k-mesh) and 58 s (44 atoms, 9 k-points, cell with vacuum) on 4 vCPUs (Intel Xeon 6975P-C).", "r²SCAN+rVV10 single point (44 atoms, 30 k-points): 17 s on 16 vCPUs (AMD EPYC).", "r²SCAN+rVV10 relaxation in a fixed cell, 8 runs (cell with vacuum): from 24 s (44 atoms, 4 k-points, 6 steps) to 4.1 min (132 atoms, 6 k-points, 6 steps) on 16 vCPUs (AMD EPYC), summing to 12 min.", "r²SCAN+rVV10 single point, 23 runs: from 15 s (22 atoms, 324 k-points) to 11 min (132 atoms, 24 k-points, cell with vacuum) on 16 vCPUs, summing to 51 min.", "r²SCAN+rVV10 single point, 5 runs: from 21 s (22 atoms, 45 k-points) to 46 s (22 atoms, 60 k-points) on 4 vCPUs (AMD EPYC), summing to 2.6 min.", "r²SCAN+rVV10 single point with band energies, 3 runs (cell with vacuum): from 42 s (66 atoms, 9 k-points, bands at 6 k-points) to 6.0 min (132 atoms, 6 k-points, bands at 14 k-points) on 16 vCPUs (AMD EPYC), summing to 8.2 min.", "r²SCAN+rVV10 single point with band energies, 2 runs (22 atoms, bands at 1 k-point): 19 s (3×3×3 k-mesh) and 22 s (36 k-points) on 4 vCPUs (AMD EPYC).", "HSE06 single point (22 atoms, 36 k-points): 22 s on 32 vCPUs (AMD EPYC).", "HSE06 single point, 3 runs (44 atoms, cell with vacuum): from 42 s (4 k-points) to 3.2 min (9 k-points) on 16 vCPUs (AMD EPYC), summing to 6.0 min.", "Together these used 24 vCPU-hours.", "These runs were for 5 cuts of its faces together."]}}